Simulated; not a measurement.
{"material": "Co(0001) on NbO(110) (niobium monoxide structure)", "family": "metal films on ceramics with which they would react", "design": {"metal": "Co(0001)", "substrate": "NbO(110)"}, "interface": "Co(0001) on NbO(110) (niobium monoxide structure)", "metal_structure": "hcp", "model": "A clean film on a clean face, at 0 K. It is strained to a common cell with at least six of its atoms to a layer, and never to a smaller one or a multiple of that, even where the two lattices match, so it usually meets the face at many different sites. The work of adhesion is the work to part them, or twice the metal's surface energy if that is less. The contact angle follows from it by the Young–Dupré equation.", "method": "r²SCAN+rVV10 with PAW at 450 eV, in the DFT code. The learned potential PET-MAD searched for the face's reconstruction and the film's placing, and DFT relaxed the lowest that it found, with the ceramic's lower half held and the film's outer layers rigid. There is no dipole correction. Each material's crystal and surface energy, and an insulator's band edges, were calculated once beforehand, and aren't among this design's timed runs.", "check_against_measurements": {"summary": "This method failed its check. On 45 pairs that would react, changes in the work of adhesion were 1.3 J/m² from those of liquid drops, mostly read at second hand, where 0.45 was allowed and predicting none gives 0.94. Under half of the large changes had the right sign. The drops' works were divided by 0.78, for temperature. A real drop lies on the products of its reaction, while this film lies on the unreacted crystal. The angle was not scored, and the height and any barrier are unchecked.", "properties": {}}, "known_limit": "There is no Hubbard U, and no spin unless the metal is a magnet, so the oxide's metal ions at the cut face may be poorly described.", "warnings": ["The pair was screened for reactions by a potential with no spin, which can miss this metal's."], "caution": "Some of these results are doubtful; see the notes after them.", "work_of_adhesion_J_per_m2": 3.14, "work_to_part_J_per_m2": 3.14, "work_to_part_before_sides_relax_J_per_m2": 3.69, "work_to_part_by_PET_MAD_J_per_m2": 3.54, "given_back_as_sides_relax_J_per_m2": {"film": 0.52, "ceramic": 0.04}, "contact_angle_degrees": 77, "metal_surface_energy_J_per_m2": 2.55, "ceramic_surface_energy_mean_of_both_faces_J_per_m2": 2.82, "first_layer_above_highest_ceramic_atom_angstrom": 1.92, "first_layer_to_nearest_ceramic_atom": {"Co–Nb": {"least_angstrom": 2.3, "mean_angstrom": 2.86, "film_atoms": 10, "film_atoms_near_the_least": 2, "near_means_within_angstrom": 0.35}, "Co–O": {"least_angstrom": 1.96, "mean_angstrom": 2.9, "film_atoms": 10, "film_atoms_near_the_least": 3, "near_means_within_angstrom": 0.35}}, "in_the_top_angstrom_of_a_cell_of_the_bare_face": "1 Nb and 1 O", "area_angstrom2": 50.1, "film_principal_strains": [-0.0141, -0.034], "angle_as_laid_between_film_shortest_in_plane_bond_and_face_shortest_repeat_degrees": 29.5, "k_mesh": [6, 2, 1], "crystals": ["NbO is indexed in Pm-3m, with a = 4.208 Å, as DFT relaxed it. It started from the Crystallography Open Database's entry 1010410, which PET-MAD relaxed first."], "structure_relaxed_by_PET_MAD": {"cell_angstrom": [[0.0, 4.208, 0.0], [-11.903, 0.0, 0.0], [0.0, 0.0, 26.224]], "elements": ["Nb", "Nb", "Nb", "Nb", "O", "O", "O", "O", "Nb", "Nb", "O", "O", "Nb", "Nb", "Nb", "Nb", "O", "O", "O", "O", "Nb", "Nb", "O", "O", "Nb", "Nb", "Nb", "Nb", "O", "O", "O", "O", "Nb", "Nb", "O", "O", "Co", "Co", "Co", "Co", "Co", "Co", "Co", "Co", "Co", "Co", "Co", "Co", "Co", "Co", "Co", "Co", "Co", "Co", "Co", "Co", "Co", "Co", "Co", "Co", "Co", "Co", "Co", "Co", "Co", "Co", "Co", "Co", "Co", "Co", "Co", "Co", "Co", "Co", "Co", "Co"], "positions_angstrom": [[-4.476, 2.104, 5.609], [-10.428, 2.104, 5.609], [-1.476, 2.105, 5.612], [-7.428, 2.105, 5.612], [-1.502, 4.208, 5.503], [-7.453, 4.208, 5.503], [-4.45, 4.208, 5.5], [-10.401, 4.208, 5.5], [-2.976, 4.207, 6.93], [-8.928, 4.207, 6.93], [-11.902, 2.103, 7.029], [-5.951, 2.103, 7.029], [-1.488, 2.104, 8.488], [-7.44, 2.104, 8.488], [-4.464, 2.104, 8.488], [-10.416, 2.104, 8.488], [-4.464, 0.0, 8.488], [-10.416, 0.0, 8.488], [-1.488, 0.0, 8.488], [-7.44, 0.0, 8.488], [0.001, -0.004, 10.011], [-5.951, -0.005, 9.979], [-2.991, 2.104, 9.972], [-8.913, 2.104, 9.972], [-4.443, 2.107, 11.528], [-10.392, 2.104, 11.559], [-1.513, 2.106, 11.562], [-7.458, 2.107, 11.525], [-1.464, 0.002, 11.501], [-7.391, 0.003, 11.471], [-4.512, 0.0, 11.476], [-10.441, -0.002, 11.509], [-3.023, 4.216, 12.932], [-8.875, 4.215, 12.933], [0.001, 2.085, 12.793], [-5.952, 2.085, 12.876], [-11.898, 2.037, 14.665], [-10.704, 4.156, 14.848], [-14.287, 2.066, 14.561], [-13.093, 4.154, 14.849], [-16.617, 2.095, 14.36], [-15.5, 4.166, 15.058], [-19.074, 2.098, 14.378], [-17.848, 4.23, 14.839], [-21.412, 2.067, 14.547], [-20.199, 4.168, 15.058], [-13.093, 2.699, 16.683], [-11.898, 4.837, 16.778], [-15.479, 2.628, 16.721], [-14.243, 4.821, 16.814], [-17.849, 2.7, 16.634], [-16.705, 4.832, 16.823], [-20.22, 2.627, 16.718], [-18.995, 4.829, 16.825], [-10.701, 2.698, 16.681], [-21.457, 4.82, 16.814], [-11.897, 1.99, 18.72], [-10.707, 4.094, 18.72], [-14.278, 1.99, 18.72], [-13.088, 4.094, 18.72], [-16.659, 1.99, 18.72], [-15.468, 4.094, 18.72], [-19.039, 1.99, 18.72], [-17.849, 4.094, 18.72], [-21.42, 1.99, 18.72], [-20.23, 4.094, 18.72], [-13.088, 2.692, 20.724], [-11.897, 4.796, 20.724], [-15.468, 2.692, 20.724], [-14.278, 4.796, 20.724], [-17.849, 2.692, 20.724], [-16.659, 4.796, 20.724], [-20.23, 2.692, 20.724], [-19.039, 4.796, 20.724], [-10.707, 2.692, 20.724], [-21.42, 4.796, 20.724]]}, "structure_relaxed_by_DFT": {"cell_angstrom": [[0.0, 4.208, 0.0], [-11.903, 0.0, 0.0], [0.0, 0.0, 26.224]], "elements": ["Nb", "Nb", "Nb", "Nb", "O", "O", "O", "O", "Nb", "Nb", "O", "O", "Nb", "Nb", "Nb", "Nb", "O", "O", "O", "O", "Nb", "Nb", "O", "O", "Nb", "Nb", "Nb", "Nb", "O", "O", "O", "O", "Nb", "Nb", "O", "O", "Co", "Co", "Co", "Co", "Co", "Co", "Co", "Co", "Co", "Co", "Co", "Co", "Co", "Co", "Co", "Co", "Co", "Co", "Co", "Co", "Co", "Co", "Co", "Co", "Co", "Co", "Co", "Co", "Co", "Co", "Co", "Co", "Co", "Co", "Co", "Co", "Co", "Co", "Co", "Co"], "positions_angstrom": [[-4.476, 2.104, 5.609], [-10.428, 2.104, 5.609], [-1.476, 2.105, 5.612], [-7.428, 2.105, 5.612], [-1.502, 4.208, 5.503], [-7.453, 4.208, 5.503], [-4.45, 4.208, 5.5], [-10.401, 4.208, 5.5], [-2.976, 4.207, 6.93], [-8.928, 4.207, 6.93], [-11.902, 2.103, 7.029], [-5.951, 2.103, 7.029], [-1.488, 2.104, 8.488], [-7.44, 2.104, 8.488], [-4.464, 2.104, 8.488], [-10.416, 2.104, 8.488], [-4.464, 0.0, 8.488], [-10.416, 0.0, 8.488], [-1.488, 0.0, 8.488], [-7.44, 0.0, 8.488], [0.005, -0.007, 9.983], [-5.947, -0.011, 9.96], [-2.984, 2.096, 9.96], [-8.916, 2.096, 9.961], [-4.444, 2.088, 11.523], [-10.372, 2.091, 11.547], [-1.522, 2.091, 11.538], [-7.451, 2.088, 11.515], [-1.451, -0.012, 11.462], [-7.383, -0.018, 11.448], [-4.506, -0.017, 11.453], [-10.446, -0.012, 11.474], [-3.002, 4.194, 12.858], [-8.879, 4.191, 12.859], [0.004, 2.099, 12.748], [-5.945, 2.075, 12.838], [-12.003, 2.061, 14.702], [-10.798, 4.171, 14.941], [-14.389, 2.069, 14.456], [-13.183, 4.188, 14.944], [-16.724, 2.056, 14.556], [-15.612, 4.153, 15.076], [-19.162, 2.066, 14.431], [-17.955, 4.194, 14.927], [-21.502, 2.054, 14.603], [-20.297, 4.145, 15.109], [-13.179, 2.741, 16.806], [-11.99, 4.874, 16.88], [-15.548, 2.716, 16.86], [-14.358, 4.888, 16.887], [-17.944, 2.775, 16.751], [-16.768, 4.916, 16.908], [-20.326, 2.713, 16.882], [-19.11, 4.926, 16.894], [-10.802, 2.743, 16.799], [-21.535, 4.884, 16.897], [-12.0, 2.033, 18.928], [-10.81, 4.137, 18.928], [-14.381, 2.033, 18.928], [-13.191, 4.137, 18.928], [-16.762, 2.033, 18.928], [-15.571, 4.137, 18.928], [-19.142, 2.033, 18.928], [-17.952, 4.137, 18.928], [-21.523, 2.033, 18.928], [-20.333, 4.137, 18.928], [-13.191, 2.734, 20.931], [-12.0, 4.838, 20.931], [-15.571, 2.734, 20.931], [-14.381, 4.838, 20.931], [-17.952, 2.734, 20.931], [-16.762, 4.838, 20.931], [-20.333, 2.734, 20.931], [-19.142, 4.838, 20.931], [-10.81, 2.734, 20.931], [-21.523, 4.838, 20.931]]}, "notes_on_the_results": {"warnings": ["Some of the ceramic's atoms have moments in the joined cell, so its bare slab was relaxed with spin too, from those moments. That lowered it by 0.26 J/m², with moments that ended at up to 0.46 μB. The work to part allows for this, though only roughly, since the two cells' moments needn't be arranged alike. The ceramic's surface energy doesn't.", "By PET-MAD's energies of known phases, these two would react, by 0.14 eV an atom. This is their contact before any new phase has grown."]}, "run_times": ["search of a film's placings with PET-MAD (76 atoms): 153 s on 16 vCPUs (AMD EPYC).", "r²SCAN+rVV10 relaxation of a slab, 6 runs (36 to 76 atoms): 56 to 2,031 s each on 16 vCPUs (AMD EPYC, Intel Xeon)."]}